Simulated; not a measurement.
{"formula": "LaMgB3O7", "space_group": "Cmme", "property": "Seebeck coefficient against doping and temperature", "of": {"carriers": "electrons"}, "method": {"name": "Boltzmann equation at a constant relaxation time, on r²SCAN's bands with spin–orbit coupling", "program": "The DFT code and BoltzTraP2 26.3.1", "known_error": "In our only tests with gaps over 1 eV in r²SCAN, on three oxides and TiCoSb, whose gaps reach 2.2 eV, it fell short of all 14 measured coefficients, typically by a third."}, "notes": ["BoltzTraP2 interpolated the bands from 95 k-points that symmetry leaves distinct, and misses further points near the edges by about 2 meV.", "Each mass is that of one parabolic band with as many electrons and the same conductivity or Seebeck coefficient.", "While one sign of carrier conducts, the coefficient depends on how the relaxation time changes with energy, and not on its length. The second set of values has scattering in proportion to the density of states, which in doped crystals missed measurements by more, nearly always falling short, and sometimes had the wrong sign.", "Doping only moves the Fermi level in the static crystal's bands, which is crude at 10²¹ per cm³. Phonon drag and polarons are left out, and whether the crystal can be so doped or so heated isn't calculated.", "The remaining notes are on the crystal's structure and ground state.", "The gap in r²SCAN is typically 20 to 30% too narrow, by our tests."], "caution": "Some of these results are doubtful; see the notes after them.", "values": {"net_doping_per_cm3": [1e+18, 1e+19, 1e+20, 1e+21], "seebeck_coefficient_microvolt_per_K": {"300 K": [-721, -522, -324, -125], "600 K": [-767, -569, -370, -169], "900 K": [-798, -600, -402, -201]}, "seebeck_coefficient_with_scattering_by_density_of_states_microvolt_per_K": {"300 K": [-702, -504, -306, -109], "600 K": [-749, -551, -352, -149], "900 K": [-780, -582, -383, -182]}, "seebeck_coefficient_by_axis_microvolt_per_K": {"a": {"300 K": [-720, -522, -326, -148], "600 K": [-801, -603, -405, -211], "900 K": [-845, -646, -448, -252]}, "b": {"300 K": [-716, -517, -319, -131], "600 K": [-771, -572, -374, -174], "900 K": [-799, -600, -402, -201]}, "c": {"300 K": [-721, -523, -324, -124], "600 K": [-765, -566, -368, -166], "900 K": [-795, -597, -398, -198]}}, "conductivity_over_relaxation_time_1e18_per_ohm_m_s": {"300 K": [0.0086, 0.086, 0.85, 7.6], "600 K": [0.0056, 0.056, 0.55, 4.9], "900 K": [0.0034, 0.034, 0.34, 3.0]}, "conductivity_over_relaxation_time_by_axis_1e18_per_ohm_m_s": {"a": {"300 K": [0.001, 0.01, 0.098, 0.86], "600 K": [0.00076, 0.0076, 0.075, 0.7], "900 K": [0.00056, 0.0056, 0.056, 0.53]}, "b": {"300 K": [0.0025, 0.025, 0.25, 2.1], "600 K": [0.0016, 0.016, 0.16, 1.4], "900 K": [0.001, 0.01, 0.1, 0.91]}, "c": {"300 K": [0.022, 0.22, 2.2, 20], "600 K": [0.014, 0.14, 1.4, 12], "900 K": [0.0087, 0.087, 0.86, 7.7]}}, "fermi_level_above_the_conduction_band_bottom_eV": {"300 K": [-0.17, -0.1, -0.04, 0.03], "600 K": [-0.38, -0.26, -0.14, -0.01], "900 K": [-0.62, -0.44, -0.26, -0.08]}, "conductivity_mass_in_electron_masses": {"300 K": [3.3, 3.3, 3.3, 3.7], "600 K": [5.0, 5.0, 5.1, 5.8], "900 K": [8.2, 8.2, 8.3, 9.3]}, "seebeck_mass_in_electron_masses": {"300 K": [5.8, 5.8, 5.7, 4.8], "600 K": [4.2, 4.2, 4.1, 3.6], "900 K": [3.5, 3.5, 3.5, 3.2]}, "highest_power_factor_over_relaxation_time_1e10_W_per_m_K2_s": {"300 K": 14, "600 K": 14, "900 K": 12}, "doping_at_that_power_factor_per_cm3": {"300 K": 5e+20, "600 K": 7e+20, "900 K": 1e+21}, "seebeck_coefficient_at_that_power_factor_microvolt_per_K": {"300 K": -185, "600 K": -196, "900 K": -201}, "gap_of_these_bands_eV": 4.92}, "structure": {"cell": {"a": 8.055, "b": 11.858, "c": 4.594}, "sites": [["La", "4e", 0.25, 0.25, 0], ["Mg", "4c", 0, 0, 0], ["B", "4b", 0.25, 0, 0.5], ["B", "8m", 0, 0.135, 0.4589], ["O", "4g", 0, 0.25, 0.3239], ["O", "8m", 0, 0.1385, 0.7629], ["O", "16o", 0.1476, 0.0755, 0.3158]], "relaxed_in": "r²SCAN", "starting_structure": "a guess, made by putting other elements into another crystal's structure, and relaxing or resizing it with learned potentials"}, "ground_state": {"method": "r²SCAN", "program": "dft", "energy_above_hull_meV_per_atom": 1, "magnetic_order": "none"}, "notes_on_the_results": {"notes": ["The bands have a gap of 4.92 eV, against a gap of 4.93 eV without spin–orbit coupling. r²SCAN puts empty f bands too low and filled ones too high, so these results would be unreliable if the narrow f bands of La lay near a band edge, which this calculation doesn't tell.", "Within 0.3 eV of their bottom, the conduction bands have minima at Γ (one valley) and at Γ (one valley, 0.04 eV higher).", "The values without an axis are for grains of all orientations side by side. It can conduct under 5% as well along a as it does at best, so the coefficient there is of little use.", "The highest power factor is sought among the dopings of 10¹⁷ to 10²¹ per cm³ that give the coefficient the carriers' own sign, and leave the Fermi level within 0.5 eV of the gap. At 900 K it is still rising at one of those limits."]}, "run_times": {"this_property": ["r²SCAN+SOC single point with band energies, 2 runs (24 atoms, 54 k-points): 20 s (bands at 42 k-points) and 35 s (bands at 81 k-points) on 16 vCPUs (AMD EPYC).", "BoltzTraP2, band interpolation and Boltzmann transport (24 atoms, 28 bands, 95 irreducible k-points): 7 s on 4 vCPUs (Intel Xeon).", "BoltzTraP2, band interpolation and search for valleys (24 atoms, 28 bands, 95 irreducible k-points): 2 s on 4 vCPUs (Intel Xeon).", "Together these used 15 vCPU-minutes."]}}